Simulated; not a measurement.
{"formula": "BiMgF5", "space_group": "Immm", "property": "orbital make-up of the electronic states", "method": {"name": "r²SCAN, with Löwdin's projections of the states", "program": "our DFT code", "known_error": "In our tests on 61 crystals, our DFT code and VASP agreed within 0.05 eV on a centre and 1 point on a share nine times in ten, but another choice of orbitals often changes a share by 10 to 60% of itself, and typically moves a centre by 0.1 eV, or by 0.3 for an early metal's d and 0.7 for a metal's p."}, "notes": ["Our DFT code projects the states on free atoms' orbitals, made orthogonal by Löwdin's method, and our own script averages over energy, so counts and shares are approximate.", "A shell's centre is the mean energy of the middle 80% of its filled states, over all its element's atoms, and its marks are the means around their 10% and 90% points. Its count includes its share of the bonds, so a formally empty shell has one too.", "What a shell has below the lowest energy that is counted, as in the 2s bands of N, O and F, is left out, so its count can be short.", "Energies are from the valence-band top, and states are counted down to −12 eV, or −17 for Bi 6s. A shell may have gaps between its marks, so its centre is a mean and needn't be a level. Weight in a distant band can pull a mark far out, and the centre too.", "The shares of the highest filled and the lowest empty state are means over any states that are degenerate with them. Those within 0.3 eV can differ, since a flatter band nearby can outweigh that state.", "The rest of the states lies in shells that aren't named, such as most elements' outer s, or in no orbital, as between the atoms. Most metals' empty p shells aren't projected on, so their neighbours' counts and shares take in part of that weight.", "These states are calculated without spin–orbit coupling, which would split Bi 6p.", "The remaining notes are on the crystal's structure and ground state.", "Without spin–orbit coupling, the gap in r²SCAN of a compound of Pb, Bi or Po can be far wider than the real one, as it is in PbTe and Bi₂Te₃.", "With spin–orbit coupling a gap in r²SCAN is usually too narrow, so it needn't be nearer the real one than the gap without."], "values": {"filled_shells": {"Bi 6s": {"electrons_per_atom": 1.9, "centre_eV": -7.13, "lower_mark_eV": -9.2, "upper_mark_eV": -0.3}, "Bi 6p": {"electrons_per_atom": 0.9, "centre_eV": -4.01, "lower_mark_eV": -4.8, "upper_mark_eV": -2.0}, "F 2p": {"electrons_per_atom": 5.7, "centre_eV": -2.37, "lower_mark_eV": -4.3, "upper_mark_eV": -0.9}}, "shares_within_0.3_eV_of_the_valence_band_top_percent": {"F 2p": 73, "Bi 6s": 25, "the rest": 2}, "shares_within_0.3_eV_of_the_conduction_band_bottom_percent": {"Bi 6p": 83, "F 2p": 8, "the rest": 9}, "shares_of_the_highest_filled_state_percent": {"F 2p": 73, "Bi 6s": 25, "the rest": 1}, "shares_of_the_lowest_empty_state_percent": {"Bi 6p": 84, "F 2p": 6, "the rest": 10}}, "structure": {"cell": {"a": 3.901, "b": 6.615, "c": 8.331}, "sites": [["Bi", "2a", 0, 0, 0], ["Mg", "2c", 0.5, 0.5, 0], ["F", "2d", 0.5, 0, 0.5], ["F", "4h", 0, 0.3028, 0.5], ["F", "4i", 0, 0, 0.2627]], "relaxed_in": "r²SCAN", "starting_structure": "a calculated one from the Alexandria database"}, "ground_state": {"method": "r²SCAN", "program": "our DFT code", "energy_above_hull_meV_per_atom": 123, "magnetic_order": "none"}, "notes_on_the_results": {"notes": ["The remaining notes are on the crystal's structure and ground state.", "Another structure of this formula, one from the Materials Project in space group C2/c, lies 62 meV per atom below the crystal."]}, "run_times": {"this_property": ["Our DFT code, r²SCAN single point with density of states (7 atoms, 8×8×8 k-mesh, 17×17×17 k-mesh for the density of states): 22 s on 16 vCPUs (Intel Xeon)."]}}